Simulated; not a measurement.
{"material": "amorphous In₂₀Ge₁₉Te₆₁", "family": "selector and phase-change alloys", "design": {"base": "Te", "second": "Ge", "second_percent": 19, "third": "In", "third_percent": 20, "fourth": null, "fourth_percent": 0}, "nominal_atomic_percent": {"Ge": 19.0, "In": 20.0, "Te": 61.0}, "method": "A learned potential (a NEP) cooled 6 melts of about 100 atoms (starting temperature 1200 K) at 0.7 to 2.1 K/ps, under 0.3 GPa, and another, PET-MAD, annealed them. r²SCAN+rVV10 then relaxed each glass's atoms and volume at 0 K. The melts were cooled under a load, which was chosen to bring six trial glasses near their measured densities. So fast a quench leaves more disorder than a real glass has, and the composition may really crystallise or unmix. The cells were relaxed in r²SCAN+rVV10 at one k-point, without spin, first by VASP and then more tightly by our DFT code, which moved a cell's atoms by up to 0.37 Å. The density, the neighbours, the spectrum and HSE06's levels are our DFT code's, of the cells as it left them. The moduli, the formation energy and any dielectric constant are VASP's, of the cells as VASP had left them. A cell counts as relaxed if no force is over 0.15 eV/Å. A learned potential proposes how the ions follow a strain or a field, and directions in which it slides are pinned. That can leave one cell's modulus a fifth too high. The moduli are Voigt's averages, an upper bound. Neighbours are counted within 0.4 Å of the sum of their covalent radii but not across four-membered rings, and their means are over the atoms. The mean bond length averages each kind of bond's median. The formation energy is from the elements' crystals and molecules, whose runs had their own cutoff and k-meshes, with no correction. The electrons' responses are plain r²SCAN's. The spectrum is our DFT code's, of independent electrons on a 2×2×2 mesh, with the empty bands raised by HSE06's shift. Tauc's line is fitted where α is 100,000 to 400,000 per cm. The index is at 1550 nm, from that spectrum alone. The index leaves out the defects' absorption, below the Tauc gap or under 0.25 eV in r²SCAN. A nearly gapless cell's index can be a fifth from the others'. In plain r²SCAN the mean gap of the cells is 0.54 eV at Γ, but 0.39 eV on the spectrum's mesh, so a gap at Γ can overstate a cell's band gap.", "check_against_measurements": {"summary": "Against measurements on chalcogenide films and glasses, this method's mean error, and its root-mean-square error in a change, were: density 3% low and 4% (32 cases, and 1 with no value); Young's modulus 14% low and 20% (32 cases); index 7% high and 11% (18 cases); dielectric constant κ 4% high and 24% (8 cases, and 2 with no value); Tauc gap 22% low and 29% (27 cases). Over amorphous materials of all sorts, they were 1% high and 2% for 50 bond lengths, and 1% high and 13% for 53 coordination numbers. Between like materials the Tauc gap did no better than predicting no change. There were too few cases to judge dielectric constant κ. No formation energy or thermal conductivity was compared. The check didn't have our DFT code's relaxation, spectra and levels, so the errors with those are untested.", "properties": {"density": {"bar": "met", "least_change_taken_as_resolved": "10%"}, "Young's modulus": {"bar": "missed, with an error in a change of 20%, against a bar of 13% and 44% for predicting no change", "least_change_taken_as_resolved": "22%"}, "refractive index": {"bar": "missed, with an error in a change of 11%, against a bar of 3.5% and 22% for predicting no change", "least_change_taken_as_resolved": "13%"}, "mean bond length": {"bar": "missed, with an error in a change of 2.7% among films, against a bar of 2% and 22% for predicting no change", "least_change_taken_as_resolved": "4%"}, "mean coordination number": {"bar": "missed, with an error in a change of 13% (15% among films), against a bar of 10% and 69% for predicting no change", "least_change_taken_as_resolved": "17%"}}, "failed": {"Tauc gap, between like materials": "an error in a change of 29%, against a bar of 9% and 24% for predicting no change"}}, "density_g_per_cm3": {"mean": 5.65, "standard_error": 0.023, "cells": 6}, "youngs_modulus_gpa": null, "refractive_index": {"mean": 4.092, "standard_error": 0.066, "cells": 6}, "static_dielectric_constant": {"mean": 26.776, "standard_error": 3.393, "cells": 2}, "tauc_gap_ev": {"mean": 0.623, "standard_error": 0.024, "cells": 6}, "mean_coordination": {"mean": 3.053, "standard_error": 0.019, "cells": 6}, "mean_bond_length_angstrom": {"mean": 2.794, "standard_error": 0.006, "cells": 6}, "formation_energy_ev_per_atom": {"mean": -0.132, "standard_error": 0.004, "cells": 6}, "reuss_lower_bound_on_youngs_modulus_gpa": null, "neighbours": {"Ge": {"Ge": {"number": 0.14, "median_distance_angstrom": 2.515}, "In": {"number": 0.035, "median_distance_angstrom": 2.901}, "Te": {"number": 3.289, "median_distance_angstrom": 2.719}}, "In": {"Ge": {"number": 0.033, "median_distance_angstrom": 2.901}, "Te": {"number": 4.058, "median_distance_angstrom": 2.85}}, "Te": {"Ge": {"number": 1.025, "median_distance_angstrom": 2.719}, "In": {"number": 1.331, "median_distance_angstrom": 2.85}, "Te": {"number": 0.23, "median_distance_angstrom": 2.854}}}, "spectrum": {"note": "Near and below the gap it includes the defect states that so fast a quench leaves. There one cell's transition can dominate, and so coarse a mesh can exaggerate it. Points that those lowest transitions dominate are left out.", "photon_energy_ev": [0.1, 1.1, 1.6, 2.1, 2.6, 3.1, 3.6], "epsilon_2": [0.0, 5.078, 9.61, 11.503, 12.35, 13.366, 13.635]}, "each_cells_hse06_gap_between_levels_at_gamma_ev": [0.912, 0.83, 0.726, 0.673, 1.008, 0.597], "hse06_shift_of_the_spectrum_ev": 0.298, "each_cells_refractive_index": [4.024, 3.983, 4.033, 4.347, 3.939, 4.23], "notes_on_the_results": {"why_null": "Values of youngs_modulus_gpa and reuss_lower_bound_on_youngs_modulus_gpa that aren't known to be sound are left out.", "remarks": ["1 of the 6 melts showed Bragg peaks at first, and ended amorphous only when cooled again, faster.", "Cell 2 gave no response to a field. As VASP had left it, its electrons didn't converge along every axis, and its response is left out.", "Cell 3 gave no response to a field. The electrons didn't reach self-consistency.", "HSE06's highest filled and lowest empty levels at Γ may be a defect's.", "HSE06's shift is how much further apart it puts the six levels on each side of the gap, on average, than r²SCAN does.", "Tauc's line is fitted to the cells' mean r²SCAN spectrum of independent electrons, raised by HSE06's shift, where α is 100,000 to 400,000 cm⁻¹.", "The cells that have a spectrum have a mean density of 5.650 g/cm³.", "These cells' mean spectrum absorbs at the index's wavelength (α is about 20,000 cm⁻¹), so that figure is the real part."]}, "run_times": ["melt and quench on a learned NEP in LAMMPS, and an anneal on PET-MAD-S 1.6, 6 runs (100 atoms): 1,054 to 1,424 s each on 4 vCPUs (AMD EPYC).", "r²SCAN+rVV10 relaxation in our DFT code, 6 runs (100 atoms): 49 to 136 s each on 8 vCPUs (AMD EPYC, Intel Xeon).", "r²SCAN optical spectrum and HSE06 levels in our DFT code, 6 runs (100 atoms): 116 to 179 s each on 16 vCPUs (AMD EPYC, Intel Xeon)."]}